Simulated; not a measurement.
{"formula": "SrPtAuGa2", "space_group": "P4/nmm", "property": "electric field gradients and quadrupole couplings", "method": {"name": "r²SCAN", "program": "dft", "known_error": "These runs use's own PAW data, which differ from the ground state's."}, "notes": ["The gradients are for atoms at rest. Vzz is the tensor's principal value of largest size. A coupling is the size of eQVzz/h, for the isotope's tabulated quadrupole moment Q (Stone, IAEA, INDC(NDS)-0833, 2021). A site's number counts its element's sites in the structure's order.", "Spin–orbit coupling is left out, which can move the gradients at and beside Pt and Au. In our tests it moved some heavy elements' by next to nothing, and Bi's in Bi₂Se₃ by over half.", "We haven't compared a gradient at Pt with measurement, so the known error doesn't cover it."], "caution": "Some of these results are doubtful; see the notes after them.", "structure": {"origin_choice": 2, "cell": {"a": 4.503, "c": 10.157}, "sites": [["Sr", "2c", 0.25, 0.25, 0.2524], ["Pt", "2c", 0.25, 0.25, 0.6208], ["Au", "2a", 0.75, 0.25, 0], ["Ga", "2b", 0.75, 0.25, 0.5], ["Ga", "2c", 0.25, 0.25, 0.8654]], "relaxed_in": "r²SCAN", "starting_structure": "a calculated one from the Open Quantum Materials Database"}, "values": {"sites": {"Sr": {"Vzz_1e21_V_per_m2": 1.88, "asymmetry": 0.0, "isotope": "87Sr", "quadrupole_coupling_size_MHz": 13.9, "highest_NQR_line_MHz": 2.31}, "Pt": {"Vzz_1e21_V_per_m2": -2.92, "asymmetry": 0.0}, "Au": {"Vzz_1e21_V_per_m2": 11.2, "asymmetry": 0.0, "Vzz_axis": "along c", "isotope": "197Au", "quadrupole_coupling_size_MHz": 149, "highest_NQR_line_MHz": 74.4}, "Ga1": {"Vzz_1e21_V_per_m2": 0.3, "asymmetry": 0.0, "isotope": "69Ga", "quadrupole_coupling_size_MHz": 1.22, "highest_NQR_line_MHz": 0.612}, "Ga2": {"Vzz_1e21_V_per_m2": -3.4, "asymmetry": 0.0, "isotope": "69Ga", "quadrupole_coupling_size_MHz": 14.1, "highest_NQR_line_MHz": 7.03}}}, "ground_state": {"method": "r²SCAN", "program": "dft", "energy_above_hull_meV_per_atom": 0, "magnetic_order": "none"}, "notes_on_the_results": {"notes": ["By Löwdin's projections in the DFT code, Au's d orbitals hold 9.61 electrons, and dxy + dx²−y² − (dxz + dyz)/2 − dz² is 0.00, with z along the axis of Vzz. These counts move charge from anions to cations, so they compare only between sites with like neighbours, and to about 0.03 electron. A positive imbalance makes Vzz more positive, but uneven p orbitals, which aren't counted, often outweigh it.", "The gradient at Pt is what is left of large parts that cancel.", "The gradient at Au is less sure than the known error says. Those of linear gold(I) were 11 to 38% too small, and those of square-planar gold(III) up to 1.9 mm/s off, most of all where the measured one is near zero.", "At Sr, Pt, Ga1 and Ga2, a coarser mesh of k-points may change the gradient by up to a quarter, or by 0.04 × 10²¹ V/m² where it is small."]}, "run_times": {"this_property": ["r²SCAN single point with electric field gradients (10 atoms, 1,960 k-points): 2.6 min on 4 vCPUs (Intel Xeon).", "r²SCAN single point with electric field gradients on a coarser k-mesh as a check (10 atoms, 968 k-points): 74 s on 4 vCPUs (Intel Xeon).", "r²SCAN single point (10 atoms, 432 k-points): 32 s on 4 vCPUs (AMD EPYC).", "Together these used 18 vCPU-minutes."]}}